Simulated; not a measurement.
{"formula": "Tl4Ca3F10", "space_group": "I4/mmm", "property": "band gap", "method": {"name": "HSE06, without phonons or spin–orbit coupling, but for the values that name the coupling", "program": "dft", "known_error": "In our tests on ten halides of Tl or Pb, HSE06 without spin–orbit coupling missed the measured gap by 0.3 eV on average, either way."}, "notes": ["HSE06's band edges were sought on its k-mesh, at points where the ground state's bands lie at or near their edges, and where its own levels pointed to a narrower gap. So a place that symmetry doesn't fix is usually taken from those bands, and is only rough.", "The change that spin–orbit coupling makes to the gap is from HSE06 made self-consistent with it.", "In our tests on five halides of Tl or Pb, HSE06's gap with the coupling was 0.4 to 1.0 eV narrower than the measured one.", "Coordinates of k are in the reciprocal axes of the conventional cell."], "values": {"band_gap_eV": 5.25, "gap_type": "indirect, but nearly direct", "valence_top_at": "near k = (0.45, 0, 0)", "conduction_bottom_at": "near k = (0.48, 0, 0.85)", "least_direct_gap_eV": 5.27, "least_direct_gap_at": "near k = (0.47, 0, 0.91)", "band_gap_with_spin_orbit_eV": 5.05, "least_direct_gap_with_spin_orbit_eV": 5.06}, "structure": {"cell": {"a": 4.438, "c": 31.464}, "sites": [["Tl", "4e", 0, 0, 0.294], ["Tl", "4e", 0, 0, 0.43], ["Ca", "2a", 0, 0, 0], ["Ca", "4e", 0, 0, 0.1415], ["F", "4c", 0, 0.5, 0], ["F", "4e", 0, 0, 0.0707], ["F", "4e", 0, 0, 0.2129], ["F", "8g", 0, 0.5, 0.14]], "relaxed_in": "r²SCAN", "starting_structure": "a calculated one from the Alexandria database"}, "ground_state": {"method": "r²SCAN", "program": "dft", "energy_above_hull_meV_per_atom": 50, "band_gap_eV": 4.49, "band_gap_with_spin_orbit_eV": 4.27, "magnetic_order": "none"}, "notes_on_the_results": {"notes": ["At their nearest, the two edges' k-points lie 0.10 Å⁻¹ apart."]}, "run_times": {"this_property": ["HSE06 single point with band energies, 2 runs (17 atoms, 25 k-points): 16 s (bands at 5 k-points) and 33 s (bands at 7 k-points) on 16 vCPUs (Intel Xeon).", "HSE06+SOC single point with band energies (17 atoms, 25 k-points, bands at 5 k-points): 78 s on 32 vCPUs (Intel Xeon).", "Together these used 55 vCPU-minutes."]}}